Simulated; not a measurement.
{"formula": "Ir", "space_group": "Fm-3m", "property": "barrier to an atom's migration", "of": {"atom": "Ir", "mechanism": "vacancy", "path": "the easiest"}, "method": {"name": "r²SCAN in a supercell, on paths from nudged elastic bands in the learned potential PET-MAD", "program": "The DFT code, with UPET 0.3.1 and ASE 3.30 for the paths"}, "notes": ["The barrier is the least energy, above the lowest form of one isolated vacancy, at which the hops that were found join into an endless path. The energy to make the vacancy, its binding to other defects, and zero-point motion are left out.", "The supercell has 64 atoms and repeats every 10.9 Å, with the crystal's lattice held. The vacancy is neutral, since the crystal is a metal.", "The potential's own values and the size corrections come from structures that the learned potential PET-MAD relaxed and DFT didn't. The potential was trained on r²SCAN.", "Each energy has its own size correction, for the strain between the defect and its periodic copies, which the potential finds in a cell of 256 atoms.", "Fixed settings of the search for hops, unless a run says otherwise: BFGS relaxes the defect's forms to 0.015 eV/Å or for 150 steps, whichever comes first. A band starts with 5 to 9 images between its ends, and has springs of 1 eV/Å² and the improved tangent. FIRE moves it to 0.3 eV/Å or for 25 steps, and then, with its top image climbing and looser limits for the others, to 0.04 eV/Å or for 80 steps. A band that passes a resting place is split there. A top image that hasn't settled is then moved on its own, by BFGS. A hop is given up if its ends relax to other places, if over 0.12 eV/Å is left on its top image, or if an atom jumps over 2.2 Å between images. In a larger cell BFGS relaxes each form and saddle to 0.01 eV/Å or for 110 steps, with a saddle kept from moving along its band. Any band still running 120 minutes into the search is stopped, and so is any relaxation at 180 minutes.", "Fixed settings of DFT's correction of a hop: it takes up to 10 quasi-Newton steps, which start from the potential's force constants and move no atom over 0.2 Å. They end once the next is predicted to change the energy by under 0.02 eV, or 0.06 after the last that is allowed, and that change is added. A saddle whose first forces reach 0.15 eV/Å (rms) is also tested by a step off it.", "The values leave out spin–orbit coupling."], "caution": "Some of these results are doubtful; see the notes after them.", "structure": {"cell": {"a": 3.844}, "sites": [["Ir", "4a", 0, 0, 0]], "relaxed_in": "r²SCAN", "starting_structure": "a measured one from the Crystallography Open Database"}, "values": {"barrier_eV": 2.66, "path_crosses_the_crystal": "in all three directions", "hops_calculated_in_DFT": [{"between": "two Ir sites", "length_Å": 2.72, "direction": "along ⟨110⟩", "saddle_above_the_lowest_form_eV": 2.66}], "neighbours_of_the_moving_atom": {"at_the_limiting_saddle": "8 Ir at 2.51 to 2.92 Å", "nearest_other_atom_there": "Ir at 3.58 Å", "nearest_Ir_there_had_they_not_moved": "2.35 to 3.04 Å", "nearest_Ir_when_it_is_on_its_lattice_site": "12 at 2.72 Å"}, "size_correction_in_the_barrier_eV": 0.11, "by_the_learned_potential_alone": {"barrier_eV": 2.42, "energies_along_the_limiting_hop_without_size_correction_eV": [0.0, 0.61, 1.77, 2.31, 1.86, 0.66, 0.0], "limiting_hop_bows_by_Å": 0.0}}, "ground_state": {"method": "r²SCAN", "program": "dft", "energy_above_hull_meV_per_atom": 0, "magnetic_order": "none"}, "notes_on_the_results": {"notes": ["For the vacancy, DFT's energy is that of a structure which the potential relaxed and DFT didn't, since DFT's forces on it were already small.", "On the potential's vacancy and saddle, r²SCAN found forces of 0.11 eV/Å (rms). Relaxing the saddle in r²SCAN moved atoms by up to 0.05 Å. That took 1 step for the saddle.", "In the supercell the potential has 2.31 eV for the saddle that limits its own easiest path, and on the same structures, with no atom moved, a second potential, PET-OMat, has 2.58 eV.", "The search follows a limited number of forms and hops, and can miss a lower path. Of 2 candidate hops, 1 was followed to a saddle.", "The remaining notes are on the crystal's structure and ground state.", "Learned potentials relaxed some other structures of this formula and put them higher, and DFT didn't calculate them, so one may still be lower."]}, "run_times": {"this_property": ["The learned potential PET-MAD, relaxations and nudged elastic bands for a vacancy's hops (63 atoms, at least 1 path, minima and saddles relaxed again with 255 atoms): 62 s on 16 vCPUs (AMD EPYC).", "The learned potential PET-MAD, finite-difference Hessian to precondition DFT's steps, 2 runs (63 atoms): 87 to 88 s each on 4 vCPUs (AMD EPYC).", "r²SCAN single point, 3 runs (63 atoms, 4×4×4 k-mesh): 38 s to 2.3 min each on 16 vCPUs (AMD EPYC), summing to 4.3 min.", "Together these used 98 vCPU-minutes."]}}